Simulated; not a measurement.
{"formula": "MgAu2", "space_group": "Cmcm", "property": "optical response and colour of a metal", "method": {"name": "r²SCAN", "program": "dft", "known_error": "In our tests on 21 metals, its reflectance near 633 nm missed the measured one by 4 percentage points in the median, but by 19 to 28 in copper, TiN and AuAl₂, and in an earlier test by 38 in VN."}, "notes": ["The spectrum is that of independent particles, without local fields or spin–orbit coupling. The free electrons' damping isn't calculated, but taken as 0.1 eV. The transitions between bands are smeared by 0.1 eV, and their lifetimes, which would smooth peaks and dips, are left out.", "A reflectance is a flat surface's at normal incidence, and the colour is that of its mirror reflection in daylight. They and ε are means over polarisations. The film is free-standing and has that mean ε, and the sunlight is AM1.5G. The sphere is far smaller than the wavelength, and a value for a range is a mean over photon energy.", "r²SCAN puts the filled d bands of Au too high, so any transitions from them begin too low, in a true metal by some tenths of an eV.", "The lowest plasmon is taken as the first energy at which ε₁ rises through zero with an ε₂ under 2, or under 5 if that zero is sharp."], "caution": "The crystal's structure or ground state is in some doubt; see the notes after the results.", "structure": {"cell": {"a": 3.897, "b": 12.834, "c": 4.171}, "sites": [["Mg", "4c", 0, 0.094, 0.25], ["Au", "4c", 0, 0.4255, 0.25], ["Au", "4c", 0, 0.7533, 0.25]], "relaxed_in": "r²SCAN", "starting_structure": "a calculated one from the Alexandria database"}, "values": {"unscreened_plasma_energy_of_free_electrons_eV": 7.08, "least_unscreened_plasma_energy_over_polarisations_eV": 6.57, "polarisation_of_plasmon_and_onset": "along a", "lowest_plasmon_eV": null, "interband_onset_eV": null, "reflectance_percent": {"450 nm": 64, "550 nm": 74, "633 nm": 79, "650 nm": 79}, "permittivity_at_633_nm": {"ε1": -18, "ε2": 12}, "interband_ε2": {"0.5 eV": 56, "0.75 eV": 58, "1 eV": 37, "1.25 eV": 27, "1.5 eV": 21, "2 eV": 11, "3 eV": 6.6, "5 eV": 4.3}, "plasmonic_quality_−ε1/ε2_at_633_nm": 1.5, "colour_CIELAB": {"L*": 89, "a*": 0, "b*": 8, "C*": 8}, "sunlight_absorbed_by_an_opaque_piece_percent": 23, "daylight_through_a_10_nm_film_percent": 32, "width_of_hyperbolic_range_eV": 0.0, "absorption_of_a_small_sphere_in_water_um2_per_um3": {"400 to 700 nm": 23, "700 to 1350 nm": 2.6}, "mean_interband_ε2_from_800_to_2500_nm": 39}, "ground_state": {"method": "r²SCAN", "program": "dft", "energy_above_hull_meV_per_atom": 4, "magnetic_order": "none"}, "notes_on_the_results": {"notes": ["The free electrons' plasma energy is 7.08 eV (7.6 along a, 6.6 along b and 7.1 along c). The plasmon is given for light polarised along a, where the crystal conducts best. That polarisation's ε₁ first rises through zero at 7.37 eV, but with an ε₂ of 2.9 that is too damped to count as a plasmon. With such a loss a zero counts only if its width is under a fifth of its energy, and this one's width is more than that energy. That polarisation has no plasmon up to 20 eV.", "For light polarised along a, the ε₂ of the transitions between bands is already over 1 at 0.3 eV, the lowest energy that is looked at, so no onset is given.", "The absorption of a small sphere of it in water has no strong, clear peak between 0.5 and 5 eV, but rises to 101 μm² per μm³ by 5 eV. The sphere's plasmon needs ε₁ near −3.5 and a small ε₂.", "From 7.38 eV to 8 eV, the highest that is looked at, ε₁ is negative for one polarisation and positive for another. But to count as hyperbolic it has to be larger in size than ε₂ in both, and no such range is 0.05 eV wide. Within that stretch it comes nearest at 7.84 eV, where ε is 0.09 + 2.8i along a, −0.08 + 2.6i along b and 0.04 + 2.8i along c.", "The remaining notes are on the crystal's structure and ground state.", "The crystal's relaxation moved far from the starting structure."]}, "run_times": {"this_property": ["r²SCAN single point with independent-particle optics (6 atoms, 576 k-points, 32 empty bands, k·p interpolation between the k-points): 16 min on 4 vCPUs (AMD EPYC)."]}}